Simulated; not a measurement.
{"formula": "NiAs2O6", "space_group": "P-31m", "property": "orbital make-up of the electronic states", "method": {"name": "r²SCAN+U (U = 2.4 eV on Ni), with Löwdin's projections of the states", "program": "our DFT code", "known_error": "In our tests on eleven compounds of Cr to Ni, VASP's U, which acts on other orbitals than our DFT code's, gave the d states 1 to 9 points more of the valence edge, in one made the lowest empty state another band's, and moved the d states' centre up by up to 0.4 eV and the anion's p down by up to 0.6 in the five where those were compared, while another choice of orbitals often changes a share by 10 to 60% of itself."}, "notes": ["Our DFT code projects the states on free atoms' orbitals, made orthogonal by Löwdin's method, and our own script averages over energy, so counts and shares are approximate.", "A shell's centre is the mean energy of the middle 80% of its filled states, over all its element's atoms, and its marks are the means around their 10% and 90% points. Its count includes its share of the bonds, so a formally empty shell has one too.", "What a shell has below the lowest energy that is counted, as in the 2s bands of N, O and F, is left out, so its count can be short.", "Energies are from the valence-band top, and states are counted down to −12 eV, or −17 for As 4s. A shell may have gaps between its marks, so its centre is a mean and needn't be a level. Weight in a distant band can pull a mark far out, and the centre too.", "The U lowers the filled states of the shell that it acts on and raises the empty ones, so these figures depend on its size.", "The shares of the highest filled and the lowest empty state are means over any states that are degenerate with them. Those within 0.3 eV can differ, since a flatter band nearby can outweigh that state.", "The remaining notes are on the crystal's structure and ground state.", "In our tests on oxides of divalent Mn or Ni, the gap in r²SCAN with a U was mostly too narrow, by up to 1.8 eV.", "r²SCAN+U can choose the wrong magnetic order, or give one to a crystal that really has none."], "caution": "Some of these results are doubtful; see the notes after them.", "values": {"filled_shells": {"Ni 3d": {"electrons_per_atom": 8.2, "centre_eV": -2.39, "lower_mark_eV": -4.7, "upper_mark_eV": -0.8}, "As 4s": {"electrons_per_atom": 0.7, "centre_eV": -9.81, "lower_mark_eV": -11.4, "upper_mark_eV": -7.4}, "As 4p": {"electrons_per_atom": 1.2, "centre_eV": -5.71, "lower_mark_eV": -7.1, "upper_mark_eV": -3.2}, "O 2p": {"electrons_per_atom": 5.0, "centre_eV": -3.03, "lower_mark_eV": -7.1, "upper_mark_eV": -0.5}}, "shares_within_0.3_eV_of_the_valence_band_top_percent": {"O 2p": 87, "Ni 3d": 11, "the rest": 1}, "shares_within_0.3_eV_of_the_conduction_band_bottom_percent": {"As 4s": 35, "O 2p": 20, "Ni 3d": 1, "the rest": 45}, "shares_of_the_highest_filled_state_percent": {"O 2p": 85, "Ni 3d": 14, "the rest": 1}, "shares_of_the_lowest_empty_state_percent": {"As 4s": 35, "O 2p": 16, "the rest": 49}}, "structure": {"cell": {"a": 4.774, "c": 4.449}, "sites": [["Ni", "1a", 0, 0, 0], ["As", "2d", "1/3", "2/3", 0.5], ["O", "6k", 0.3621, 0, 0.2737]], "relaxed_in": "r²SCAN+U (U = 2.4 eV on Ni)", "starting_structure": "a calculated one from the Materials Project"}, "ground_state": {"method": "r²SCAN+U", "program": "our DFT code", "energy_above_hull_meV_per_atom": 0, "magnetic_order": "antiferromagnetic"}, "notes_on_the_results": {"notes": ["The rest of the states lies in shells that aren't named, such as most elements' outer s, or in no orbital, as between the atoms. At the conduction-band bottom it is so large that the named shells are a poor description. Most metals' empty p shells aren't projected on, so their neighbours' counts and shares take in part of that weight."]}, "run_times": {"this_property": ["Our DFT code, r²SCAN+U single point with density of states (18 atoms, 108 k-points, 1,372-point k-mesh for the density of states, spin-polarised): 17 s on 16 vCPUs (AMD EPYC)."]}}